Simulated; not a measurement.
{"formula": "Zn2Cr3O8", "space_group": "P6_3mc", "property": "band gap", "method": {"name": "HSE06, without phonons or spin–orbit coupling", "program": "dft", "known_error": "In our tests on 44 magnetic insulators of 3d metals, HSE06 missed the measured gap, mostly an edge of absorption, by 0.7 eV on average, and was usually too wide."}, "notes": ["The least direct gap is taken within one spin.", "HSE06's band edges were sought on its k-mesh, at points where the ground state's bands lie at or near their edges, and where its own levels pointed to a narrower gap. So a place that symmetry doesn't fix is usually taken from those bands, and is only rough.", "HSE06 can hold up moments and open a false gap in a compound that is really a metal, as many with one d electron or a mixed valence are.", "Coordinates of k are in the reciprocal axes of the conventional cell.", "The remaining notes are on the crystal's structure and ground state.", "r²SCAN+U can choose the wrong magnetic order, or give one to a crystal that really has none."], "structure": {"cell": {"a": 5.782, "c": 9.327}, "sites": [["Zn", "2b", "1/3", "2/3", 0], ["Zn", "2b", "1/3", "2/3", 0.3973], ["Cr", "6c", 0.1626, 0.8374, 0.6811], ["O", "2a", 0, 0, 0.0719], ["O", "2b", "1/3", "2/3", 0.7913], ["O", "6c", 0.1623, 0.8377, 0.2759], ["O", "6c", 0.4813, 0.5187, 0.5617]], "relaxed_in": "r²SCAN+U (U = 1 eV on Cr)", "starting_structure": "a calculated one from the Materials Project"}, "values": {"band_gap_eV": 1.9, "gap_type": "indirect", "valence_top_at": "M", "conduction_bottom_at": "K", "least_direct_gap_eV": 1.97, "least_direct_gap_at": "near k = (0.35, 0.26, 0)", "sizes_of_the_largest_moments_within_atomic_spheres_μB": {"Cr": 1.77, "O": 0.14}}, "ground_state": {"method": "r²SCAN+U", "program": "dft", "energy_above_hull_meV_per_atom": 71, "band_gap_eV": 0.48, "magnetic_order": "ferromagnetic"}, "notes_on_the_results": {"notes": ["Both edges belong to the majority spin."]}, "run_times": {"this_property": ["HSE06 single point with band energies (26 atoms, 48 k-points, bands at 7 k-points, spin-polarised): 1.9 min on 16 vCPUs (AMD EPYC)."]}}